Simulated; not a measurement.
{"material": "amorphous SiO₂/largely crystalline HfO₂ with an oxide layer of 75% Gd and 25% Ra", "family": "dipole layers between amorphous silica and largely crystalline hafnia", "design": {"dopant": "Gd", "codopant": "Ra", "share": 25}, "added_cations_1e14_per_cm2": {"Gd": 5.44, "Ra": 1.81}, "method": "Learned potentials made this structure. NEP89 quenched the two films, and PET-MAD relaxed them, and then, with every mass set to 25 u, melted the middle of the stack at 5000 K, held it at 3200 K for 4.5 ps, cooled it to 1400 K in 9 ps and then to 100 K, and relaxed it. r²SCAN in VASP at 420 eV (PAW, Γ point, dipole correction) then relaxed it for up to 12 steps, towards 0.12 eV/Å. Atoms tagged 0 stayed where the potentials put them, and those tagged 2 moved as one body. A threshold shift is the vacuum step of a blank, which is the same stack with a layer of HfO₂, less this stack's. The learned potential is poor for open 4f shells, so it melted Y in place of Gd, and only the DFT relaxation tells the two apart. There Gd is trivalent, with its 4f electrons held in the core, so their levels are left out of the gap. Our DFT code has no PAW file of Eu, Gd or Yb with 4f in the core, so VASP calculated these cells. The undoped ones are our DFT code's.", "check_against_measurements": "This method missed its check: for six elements, differences between mean shifts were 0.32 V off, where 0.25 was allowed and predicting no change gives 0.44. That supports a large change's direction, and not its size. The other quantities are unchecked. Measured with Gd alone, in other stacks: about −0.35 V from a cap of unknown dose, though +0.11 V without the gate's silicon overlayer (Caraveo-Frescas et al., Applied Physics Letters, 2012). No measured shift was compared for Ra.", "limits": "There is no silicon channel, gate metal or fixed charge, and the layer was put at the interface by hand. The potentials have no explicit long-range electrostatics. PET-MAD's energies favour large dipoles more than r²SCAN's do, so it probably exaggerates differences between layers. The slab's free faces can set its gap. The melt's height is fixed by an assumed volume for each oxide, which the added thickness mostly repeats.", "note": "This is one small glass. Its step scatters from glass to glass by 0.6 to 1.2 V, depending on the layer, so only the mean of many is a prediction. A state's shares are of its weight inside VASP's PAW spheres, and another division would give other shares.", "zero_of_the_shifts": "The blank only adds HfO₂ to HfO₂, which should shift nothing, yet its vacuum step lies 0.26 ± 0.05 V from that of the stack with no layer, for an unknown cause. So the zero of these shifts is unsure by about that much, and those from the blank were mostly more negative than the measured ones.", "threshold_shift_of_all_cells_V": {"mean": -0.665, "standard_error": 0.073, "cells": 128, "mean_from_the_stack_with_no_layer": -0.4}, "r2SCAN": {"vacuum_step_hafnia_less_silica_eV": 0.476, "slab_gap_eV": 3.813, "highest_filled_state_shares": {"Si": 0.0, "O": 0.92, "Hf": 0.06, "Gd": 0.0, "Ra": 0.02}, "lowest_empty_state_shares": {"Si": 0.1, "O": 0.31, "Hf": 0.04, "Gd": 0.54, "Ra": 0.0}, "threshold_shift_V": -2.016, "largest_force_left_eV_per_angstrom": 0.474, "dopants": {"Gd": {"effective_coordination_number": 5.02, "oxygen_bond_angstrom": 2.272, "share_of_its_oxygens_on_Si": 0.65, "share_of_its_oxygens_on_Hf": 0.57}, "Ra": {"effective_coordination_number": 6.05, "oxygen_bond_angstrom": 2.856, "share_of_its_oxygens_on_Si": 0.21, "share_of_its_oxygens_on_Hf": 0.93}}, "Si_O_Si_bridges": 39, "oxygens_on_one_Si": 18, "O_O_bonds": 0}, "structure_from_the_learned_potentials": {"cell_angstrom": [10.5, 10.5, 30.0], "elements": "Si O Si O O O O Si Si Si O Si Si O O O O O Si O O O Si Si O O Si O O Si Si O Si O O O O O Si O O Si O O O O O Si Si O O O O Si Si O O O O O O Si Si O O O O Si O Si O O O Hf Hf O Hf Hf O Hf Hf O O O O O O O O O Hf Hf Hf O O O O O O O Hf Hf Hf Hf O O O O Hf O O O Hf O O Hf O O O O O Hf O O O O O Hf O O O O Hf O Hf Hf Hf Hf O O O O O Hf Gd Ra Gd O O O O O Gd O O Ra O Gd O O Gd O Gd", "tags": "1111100100001101100111010101011000010011100001010010110000011100101110112221112112112111112221111212111212121111121222121121221211121111121112211111111111111111111", "positions_angstrom": [[6.399, 6.917, 9.739], [1.931, 7.798, 13.81], [0.937, 2.582, 10.355], [5.998, 10.156, 12.275], [7.508, 0.792, 10.127], [4.228, 0.771, 6.152], [3.615, 0.023, 8.507], [0.05, 6.598, 10.339], [8.544, 1.323, 6.268], [1.654, 8.799, 6.772], [7.317, 7.693, 6.249], [6.32, 3.353, 6.304], [6.555, 5.887, 12.512], [7.26, 3.294, 10.157], [10.498, 6.438, 8.693], [6.808, 5.91, 10.931], [10.115, 5.276, 11.091], [3.289, 8.769, 6.603], [4.272, 9.977, 7.122], [6.732, 8.432, 10.338], [3.148, 0.755, 15.232], [8.061, 2.089, 12.47], [1.027, 1.058, 5.984], [5.837, 3.145, 9.328], [3.034, 5.487, 8.169], [5.619, 6.687, 15.558], [7.544, 6.204, 6.892], [1.393, 7.249, 11.065], [8.376, 9.32, 8.132], [4.067, 1.713, 14.358], [8.15, 2.144, 10.856], [3.107, 3.1, 7.278], [0.102, 6.146, 7.114], [7.594, 2.522, 5.72], [7.888, 10.376, 5.852], [9.775, 2.428, 10.56], [9.104, 5.886, 6.585], [1.35, 9.315, 8.314], [9.721, 9.227, 11.291], [9.755, 10.289, 10.061], [3.274, 5.272, 10.785], [2.081, 4.222, 7.814], [1.308, 1.248, 7.589], [0.946, 4.78, 6.806], [2.177, 1.953, 5.205], [0.544, 9.408, 12.179], [8.712, 1.345, 7.912], [6.88, 8.878, 11.886], [7.343, 9.203, 6.852], [6.665, 4.953, 6.312], [6.435, 7.597, 12.852], [1.139, 9.95, 5.725], [9.444, 7.769, 10.683], [4.005, 5.631, 9.442], [8.544, 0.18, 9.036], [5.803, 9.532, 7.244], [6.145, 2.661, 7.783], [0.892, 7.412, 6.464], [7.179, 6.339, 8.471], [4.797, 2.319, 10.279], [1.316, 3.546, 9.109], [1.789, 8.319, 12.26], [2.012, 0.276, 8.7], [4.918, 3.121, 5.467], [5.09, 5.387, 12.931], [10.025, 1.533, 5.623], [1.784, 1.072, 10.099], [9.445, 6.776, 17.071], [5.237, 4.615, 9.149], [3.613, 2.255, 5.978], [4.801, 7.065, 9.453], [9.299, 6.808, 18.654], [2.102, 9.644, 22.946], [9.108, 7.972, 24.076], [0.368, 5.536, 22.468], [3.785, 8.548, 16.026], [9.097, 2.597, 21.831], [9.265, 10.331, 16.872], [9.117, 4.546, 22.973], [2.115, 4.279, 15.363], [5.633, 7.896, 20.306], [7.358, 6.728, 24.204], [3.568, 3.304, 14.361], [7.329, 1.067, 21.69], [5.606, 1.58, 23.65], [3.956, 1.485, 12.749], [7.325, 6.32, 20.563], [5.759, 7.134, 18.472], [9.032, 8.269, 16.413], [7.424, 0.529, 17.522], [3.849, 0.245, 23.483], [7.35, 0.244, 23.495], [5.605, 7.981, 24.07], [0.459, 8.923, 20.544], [3.852, 3.625, 21.363], [2.084, 1.857, 19.946], [0.091, 1.103, 17.738], [3.86, 9.167, 24.786], [0.35, 1.076, 21.685], [9.108, 1.576, 23.666], [0.325, 0.392, 19.724], [1.802, 7.927, 16.131], [3.863, 0.422, 19.686], [3.868, 5.539, 22.466], [3.776, 8.962, 20.553], [2.107, 1.58, 23.648], [3.764, 6.298, 20.504], [2.097, 7.074, 22.269], [4.363, 6.619, 17.196], [3.876, 1.1, 21.669], [9.041, 1.666, 19.942], [2.95, 6.116, 15.508], [2.112, 2.618, 21.906], [5.618, 4.553, 22.963], [9.192, 9.709, 18.95], [0.347, 0.242, 23.493], [5.599, 7.073, 22.264], [3.858, 6.726, 24.207], [5.649, 1.483, 14.811], [0.354, 9.162, 24.795], [5.541, 9.804, 18.993], [7.352, 0.355, 19.646], [7.348, 9.165, 24.795], [8.332, 5.789, 16.452], [2.117, 4.55, 22.965], [0.358, 6.722, 24.213], [7.356, 3.622, 21.332], [7.373, 5.537, 22.466], [2.076, 10.149, 18.776], [0.922, 9.686, 16.248], [8.389, 9.426, 12.296], [5.607, 9.645, 22.934], [7.282, 0.582, 13.981], [2.523, 7.318, 18.093], [2.034, 0.852, 16.996], [9.159, 7.844, 20.319], [5.61, 2.597, 21.835], [2.104, 7.976, 24.075], [1.814, 2.911, 16.709], [7.392, 8.962, 20.575], [0.364, 3.604, 21.396], [9.111, 7.069, 22.268], [9.102, 9.64, 22.949], [2.164, 7.719, 20.242], [9.712, 4.073, 12.72], [2.026, 4.347, 18.968], [4.19, 7.382, 14.039], [8.834, 0.738, 15.095], [0.556, 6.273, 20.534], [4.282, 4.762, 17.664], [3.94, 1.068, 17.721], [3.255, 8.946, 11.936], [7.551, 7.255, 15.022], [0.596, 4.357, 14.233], [7.858, 5.467, 13.349], [6.814, 4.434, 18.57], [1.484, 3.086, 11.762], [5.412, 10.266, 16.745], [6.723, 9.436, 14.955], [0.451, 6.447, 16.545], [4.23, 0.245, 11.091], [5.691, 1.766, 19.883], [3.673, 3.668, 12.042]]}, "structure_after_r2SCAN": {"cell_angstrom": [10.5, 10.5, 30.0], "elements": "Si O Si O O O O Si Si Si O Si Si O O O O O Si O O O Si Si O O Si O O Si Si O Si O O O O O Si O O Si O O O O O Si Si O O O O Si Si O O O O O O Si Si O O O O Si O Si O O O Hf Hf O Hf Hf O Hf Hf O O O O O O O O O Hf Hf Hf O O O O O O O Hf Hf Hf Hf O O O O Hf O O O Hf O O Hf O O O O O Hf O O O O O Hf O O O O Hf O Hf Hf Hf Hf O O O O O Hf Gd Ra Gd O O O O O Gd O O Ra O Gd O O Gd O Gd", "tags": "1111100100001101100111010101011000010011100001010010110000011100101110112221112112112111112221111212111212121111121222121121221211121111121112211111111111111111111", "positions_angstrom": [[6.404, 6.908, 9.747], [1.955, 7.922, 13.767], [0.863, 2.539, 10.279], [6.032, 10.161, 12.256], [7.513, 0.791, 10.12], [4.228, 0.771, 6.152], [3.615, 0.023, 8.507], [0.119, 6.628, 10.342], [8.544, 1.323, 6.268], [1.654, 8.799, 6.772], [7.317, 7.693, 6.249], [6.32, 3.353, 6.304], [6.612, 5.892, 12.511], [7.222, 3.301, 10.166], [10.498, 6.438, 8.693], [6.826, 5.897, 10.921], [10.303, 5.324, 11.206], [3.289, 8.769, 6.603], [4.272, 9.977, 7.122], [6.771, 8.434, 10.301], [3.389, 0.781, 15.129], [8.21, 2.055, 12.408], [1.027, 1.058, 5.984], [5.818, 3.15, 9.317], [3.034, 5.487, 8.169], [5.71, 6.801, 15.561], [7.544, 6.204, 6.892], [1.461, 7.35, 10.994], [8.376, 9.32, 8.132], [4.379, 1.741, 14.334], [8.181, 2.181, 10.808], [3.107, 3.1, 7.278], [0.102, 6.146, 7.114], [7.594, 2.522, 5.72], [7.888, 10.376, 5.852], [9.728, 2.401, 10.281], [9.104, 5.886, 6.585], [1.35, 9.315, 8.314], [9.762, 9.248, 11.26], [9.785, 10.266, 10.006], [3.255, 5.265, 10.783], [2.081, 4.222, 7.814], [1.308, 1.248, 7.589], [0.946, 4.78, 6.806], [2.177, 1.953, 5.205], [0.586, 9.473, 12.13], [8.712, 1.345, 7.912], [6.921, 8.904, 11.843], [7.343, 9.203, 6.852], [6.665, 4.953, 6.312], [6.532, 7.62, 12.794], [1.139, 9.95, 5.725], [9.484, 7.762, 10.711], [4.008, 5.618, 9.452], [8.544, 0.18, 9.036], [5.803, 9.532, 7.244], [6.145, 2.661, 7.783], [0.892, 7.412, 6.464], [7.179, 6.339, 8.471], [4.767, 2.255, 10.111], [1.35, 3.559, 9.121], [1.845, 8.409, 12.214], [2.012, 0.276, 8.7], [4.918, 3.121, 5.467], [5.126, 5.499, 12.962], [10.025, 1.533, 5.623], [1.755, 1.075, 10.079], [9.605, 6.846, 16.995], [5.242, 4.628, 9.129], [3.613, 2.255, 5.978], [4.805, 7.057, 9.46], [9.415, 6.852, 18.574], [2.284, 9.766, 22.806], [9.29, 8.094, 23.937], [0.551, 5.658, 22.328], [3.897, 8.654, 16.045], [9.281, 2.71, 21.715], [9.494, 10.398, 16.814], [9.3, 4.668, 22.834], [2.832, 4.34, 15.611], [5.863, 7.992, 20.187], [7.541, 6.849, 24.064], [4.173, 3.349, 14.581], [7.538, 1.196, 21.563], [5.788, 1.702, 23.511], [4.07, 1.71, 12.73], [7.465, 6.439, 20.447], [5.853, 7.135, 18.386], [9.2, 8.326, 16.345], [7.655, 0.568, 17.444], [4.031, 0.367, 23.344], [7.532, 0.366, 23.355], [5.788, 8.103, 23.93], [0.685, 9.058, 20.448], [4.05, 3.742, 21.27], [2.254, 1.975, 19.812], [0.284, 1.18, 17.646], [4.043, 9.289, 24.647], [0.522, 1.218, 21.562], [9.291, 1.698, 23.527], [0.546, 0.511, 19.621], [1.903, 8.012, 16.023], [4.063, 0.538, 19.571], [4.051, 5.661, 22.327], [3.978, 9.085, 20.424], [2.29, 1.702, 23.509], [3.925, 6.421, 20.381], [2.279, 7.195, 22.13], [4.391, 6.757, 17.15], [4.055, 1.231, 21.534], [9.236, 1.798, 19.81], [3.086, 6.36, 15.382], [2.319, 2.746, 21.765], [5.801, 4.675, 22.824], [9.433, 9.787, 18.862], [0.53, 0.364, 23.354], [5.781, 7.194, 22.124], [4.04, 6.847, 24.067], [5.935, 1.403, 14.723], [0.536, 9.284, 24.655], [5.757, 9.882, 18.917], [7.55, 0.46, 19.549], [7.53, 9.287, 24.655], [8.555, 5.798, 16.36], [2.3, 4.672, 22.825], [0.541, 6.843, 24.073], [7.548, 3.748, 21.207], [7.556, 5.659, 22.326], [2.274, 10.256, 18.671], [1.072, 9.794, 16.119], [8.434, 9.48, 12.248], [5.79, 9.767, 22.795], [7.568, 0.561, 13.874], [2.605, 7.437, 18.022], [2.235, 0.915, 16.883], [9.42, 7.977, 20.213], [5.793, 2.723, 21.712], [2.287, 8.098, 23.935], [1.957, 2.902, 16.562], [7.615, 9.066, 20.448], [0.545, 3.744, 21.251], [9.294, 7.191, 22.129], [9.284, 9.762, 22.809], [2.399, 7.849, 20.146], [10.221, 4.168, 12.929], [1.59, 4.499, 18.808], [4.316, 7.566, 13.97], [9.052, 0.8, 15.037], [0.668, 6.445, 20.428], [3.952, 4.833, 17.248], [4.14, 1.114, 17.603], [3.312, 9.014, 11.903], [7.661, 7.27, 14.964], [1.641, 4.402, 13.915], [7.93, 5.503, 13.345], [7.126, 4.6, 18.555], [1.267, 2.978, 11.763], [5.646, 10.302, 16.657], [6.94, 9.433, 14.824], [0.608, 6.51, 16.488], [4.295, 0.361, 11.092], [5.885, 1.85, 19.769], [3.327, 3.884, 12.373]]}, "run_times": ["melt and quench of 2 cells with the learned potential PET-MAD, 64 runs (163 atoms): 2,218 to 5,334 s each on 4 vCPUs (AMD EPYC, Intel Xeon).", "r²SCAN relaxation in VASP, 128 runs (163 atoms): 1,166 to 4,806 s each on 16 vCPUs (AMD EPYC, Intel Xeon).", "HSE06 single point in VASP, 4 runs (163 atoms): 1,309 to 2,585 s each on 16 vCPUs (AMD EPYC, Intel Xeon)."]}